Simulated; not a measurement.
{"series": "Binding of L, with a charge of 0, to give Cu(II) with 3 × L, at a net charge of +2", "what_changes": "the ligand L", "about": "These values are gathered from the members' own records, and the series may have further members that aren't given here. A pair of members is compared in the methods that have both. The methods disagree on it if two put it in opposite orders, each by more than any stated margin, and it's otherwise too close to tell if one is within that margin. Signs are counted likewise. A percentage is null where the mean size is within the margin. Agreement between methods doesn't show that they're right.", "quantities": [{"quantity": "log₁₀ K of binding, with 12 outer waters", "methods_and_checks": ["Single points in def2-TZVPD and SMD water, with any CCSD(T) in a local approximation (DLPNO) and near its basis limit, on B3LYP-D4's structures and vibrations of the lowest forms that a learned potential proposed, at 25 °C. Any CCSD(T) has ωB97M-V's outer waters. All methods share their arrangements, which scatter by about 6 kJ/mol a solute, so small differences between members may be chance. Against 553 binding constants that were measured, or follow from measured constants, ωB97M-V's values with 12 outer waters were 2.5 powers of ten off on average (50% of their mean size), with a mean error of +1.8. The other methods' average misses were: PBE0-D3(BJ) 3.3, r²SCAN-D4 2.9, CCSD(T) 2.5 (on 131). Between like-charged cases that differ only in the ion or the ligand, the 2741 changes were off by 67% of their measured mean size, and 92% of the 1754 of a power of ten or more had the right sign. Within one oxidation state, the 2708 changes were off by 67% of their measured mean size, and 92% of the 1736 of a power of ten or more had the right sign. The check of ωB97M-V, whose marks were 2 powers of ten, 50% and 85%, was missed."], "members": [{"member": "ammonia, as NH₃", "note": "[Cu(NH₃)₂(H₂O)₄]²⁺ + NH₃ ⇌ [Cu(NH₃)₃(H₂O)₂]²⁺ + 2 H₂O.", "ωB97M-V": 4.6, "PBE0-D3(BJ)": 6.4, "r²SCAN-D4": 5.3}, {"member": "ethylenediamine, as C₂H₈N₂", "note": "[Cu(C₂H₈N₂)₂(H₂O)]²⁺ + C₂H₈N₂ ⇌ [Cu(C₂H₈N₂)₃]²⁺ + H₂O. Its record lists a doubt.", "ωB97M-V": 0.9, "PBE0-D3(BJ)": -0.4, "r²SCAN-D4": -2.1}, {"member": "hydroxylamine, as NH₂OH", "note": "[Cu(NH₂OH)₂(H₂O)₄]²⁺ + NH₂OH ⇌ [Cu(NH₂OH)₃(H₂O)₃]²⁺ + H₂O.", "ωB97M-V": 3.3, "PBE0-D3(BJ)": 4.6, "r²SCAN-D4": 4.4}, {"member": "imidazole, as C₃H₄N₂", "note": "[Cu(C₃H₄N₂)₂(H₂O)₃]²⁺ + C₃H₄N₂ ⇌ [Cu(C₃H₄N₂)₃(H₂O)₂]²⁺ + H₂O.", "ωB97M-V": 4.3, "PBE0-D3(BJ)": 4.8, "r²SCAN-D4": 3.6}], "agreement": {"margin": 0.5, "all methods": {"on_each_member's_sign": {"agree": 3, "disagree": 1}, "on_each_pair's_order": {"agree": 4, "disagree": 1, "too_close_to_tell": 1}}, "PBE0-D3(BJ) against ωB97M-V": {"on_each_member's_sign": {"agree": 3, "disagree": 0, "too_close_to_tell": 1}, "on_each_pair's_order": {"agree": 4, "disagree": 0, "too_close_to_tell": 2}, "mean_difference": 0.575, "mean_absolute_difference_as_percent_of_the_mean_size": 37.4, "mean_absolute_difference_in_changes_between_members_as_percent_of_their_mean_size": 83.5}, "r²SCAN-D4 against ωB97M-V": {"on_each_member's_sign": {"agree": 3, "disagree": 1}, "on_each_pair's_order": {"agree": 4, "disagree": 1, "too_close_to_tell": 1}, "mean_difference": -0.475, "mean_absolute_difference_as_percent_of_the_mean_size": 42.0, "mean_absolute_difference_in_changes_between_members_as_percent_of_their_mean_size": 113.2}}}, {"quantity": "log₁₀ K of binding, with no outer waters", "methods_and_checks": ["Single points in def2-TZVPD and SMD water, with any CCSD(T) in a local approximation (DLPNO) and near its basis limit, on B3LYP-D4's structures and vibrations of the lowest forms that a learned potential proposed, at 25 °C. Each species' form was chosen by ωB97M-V, allowing for outer waters, and so needn't be its lowest without them, or in another method. Against 553 binding constants that were measured, or follow from measured constants, ωB97M-V's values with no outer waters were 9.3 powers of ten off on average (185% of their mean size), with a mean error of +9.3. The other methods' average misses were: PBE0-D3(BJ) 10.0, r²SCAN-D4 10.1, LC-ωPBE-D3(BJ) 10.4, CCSD(T) 9.1 (on 188). Between like-charged cases that differ only in the ion or the ligand, the 2741 changes were off by 121% of their measured mean size, and 93% of the 1754 of a power of ten or more had the right sign. Within one oxidation state, the 2708 changes were off by 120% of their measured mean size, and 93% of the 1736 of a power of ten or more had the right sign. The check of ωB97M-V, whose marks were 2 powers of ten, 50% and 85%, was missed."], "members": [{"member": "ammonia, as NH₃", "note": "[Cu(NH₃)₂(H₂O)₄]²⁺ + NH₃ ⇌ [Cu(NH₃)₃(H₂O)₂]²⁺ + 2 H₂O.", "ωB97M-V": 5.7, "PBE0-D3(BJ)": 7.0, "r²SCAN-D4": 6.2, "LC-ωPBE-D3(BJ)": 8.0}, {"member": "ethylenediamine, as C₂H₈N₂", "note": "[Cu(C₂H₈N₂)₂(H₂O)₂]²⁺ + C₂H₈N₂ ⇌ [Cu(C₂H₈N₂)₃]²⁺ + 2 H₂O. Its record lists a doubt.", "ωB97M-V": 1.9, "PBE0-D3(BJ)": 2.4, "r²SCAN-D4": 1.2, "LC-ωPBE-D3(BJ)": 3.1}, {"member": "hydroxylamine, as NH₂OH", "note": "[Cu(NH₂OH)₂(H₂O)₄]²⁺ + NH₂OH ⇌ [Cu(NH₂OH)₃(H₂O)₃]²⁺ + H₂O.", "ωB97M-V": 2.5, "PBE0-D3(BJ)": 3.7, "r²SCAN-D4": 3.8, "LC-ωPBE-D3(BJ)": 3.8}, {"member": "imidazole, as C₃H₄N₂", "note": "[Cu(C₃H₄N₂)₂(H₂O)₄]²⁺ + C₃H₄N₂ ⇌ [Cu(C₃H₄N₂)₃(H₂O)₂]²⁺ + 2 H₂O.", "ωB97M-V": 5.5, "PBE0-D3(BJ)": 6.5, "r²SCAN-D4": 5.9, "LC-ωPBE-D3(BJ)": 8.0}], "agreement": {"margin": 0.5, "all methods": {"on_each_member's_sign": {"agree": 4, "disagree": 0}, "on_each_pair's_order": {"agree": 5, "disagree": 0, "too_close_to_tell": 1}}, "PBE0-D3(BJ) against ωB97M-V": {"on_each_member's_sign": {"agree": 4, "disagree": 0}, "on_each_pair's_order": {"agree": 5, "disagree": 0, "too_close_to_tell": 1}, "mean_difference": 1.0, "mean_absolute_difference_as_percent_of_the_mean_size": 25.6, "mean_absolute_difference_in_changes_between_members_as_percent_of_their_mean_size": 18.1}, "r²SCAN-D4 against ωB97M-V": {"on_each_member's_sign": {"agree": 4, "disagree": 0}, "on_each_pair's_order": {"agree": 5, "disagree": 0, "too_close_to_tell": 1}, "mean_difference": 0.375, "mean_absolute_difference_as_percent_of_the_mean_size": 18.6, "mean_absolute_difference_in_changes_between_members_as_percent_of_their_mean_size": 42.4}, "LC-ωPBE-D3(BJ) against ωB97M-V": {"on_each_member's_sign": {"agree": 4, "disagree": 0}, "on_each_pair's_order": {"agree": 5, "disagree": 0, "too_close_to_tell": 1}, "mean_difference": 1.82, "mean_absolute_difference_as_percent_of_the_mean_size": 46.8, "mean_absolute_difference_in_changes_between_members_as_percent_of_their_mean_size": 34.0}}}, {"quantity": "the product's shortest bond from the centre to that ligand, in Å", "methods_and_checks": ["B3LYP-D4 in C-PCM water, with no outer waters. Each species' form was chosen by ωB97M-V, allowing for outer waters, and so needn't be its lowest without them, or in another method."], "members": [{"member": "ammonia, as NH₃", "note": "In [Cu(NH₃)₃(H₂O)₂]²⁺.", "B3LYP-D4": 2.017}, {"member": "ethylenediamine, as C₂H₈N₂", "note": "In [Cu(C₂H₈N₂)₃]²⁺.", "B3LYP-D4": 2.08}, {"member": "hydroxylamine, as NH₂OH", "note": "In [Cu(NH₂OH)₃(H₂O)₃]²⁺.", "B3LYP-D4": 2.022}, {"member": "imidazole, as C₃H₄N₂", "note": "In [Cu(C₃H₄N₂)₃(H₂O)₂]²⁺.", "B3LYP-D4": 1.986}]}]}